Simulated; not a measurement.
{"formula": "MnAs", "space_group": "P6_3/mmc", "property": "magnetic ground state among collinear orders", "method": {"name": "r²SCAN", "program": "dft", "known_error": "On metals of V to Ni other than oxides and halides in our tests, it told rightly whether a magnet has a net moment or is an antiferromagnet in 82 of 96, made strong magnets' net moments 14% too large on average, and gave moments to 13 of 22 that have no magnetic order. Its competing phases and elements may have used one too. Put on one zero, their energies agreed within 0.13 meV per atom in nine of ten, but about one magnetic run in fifty ended in another state."}, "notes": ["The moments are spins alone, and a site's is that within a sphere whose radius is about 0.4 of its atom's shortest bond.", "The polarisation is averaged over about 0.1 eV.", "Moments that are too large can reverse the polarisation's sign, as they do in iron.", "In our tests r²SCAN made most magnetic metals' net moments too large, a few by over half. A weak moment can be several times too large, and even a large one may not be real.", "r²SCAN's large moments on Mn made several metals' volumes over 5% too large in our tests."], "caution": "Some of these results are doubtful; see the notes after them.", "structure": {"cell": {"a": 3.748, "c": 5.707}, "sites": [["Mn", "2a", 0, 0, 0], ["As", "2c", "1/3", "2/3", 0.25]], "relaxed_in": "r²SCAN", "starting_structure": "a measured one from the Crystallography Open Database"}, "values": {"magnetic_order": "ferromagnetic", "kind_of_order_is_decided_in_this_method": true, "net_moment_μB_per_formula_unit": 3.66, "magnetisation_T": 1.23, "site_moments_μB": {"Mn": 3.73, "As": -0.17}, "spin_polarisation_at_fermi_level_percent": 8, "list_of_orders": [{"order": "parallel spins", "energy_meV_per_magnetic_atom": 0}, {"order": "spins opposed in half of the Mn–Mn pairs at 2.86 Å, none at 3.75 Å and none at 6.49 Å", "energy_meV_per_magnetic_atom": 69}, {"order": "spins opposed in all of the Mn–Mn pairs at 2.86 Å, 2/3 at 3.75 Å and 2/3 at 6.49 Å", "energy_meV_per_magnetic_atom": 79}, {"order": "spins opposed in all of the Mn–Mn pairs at 2.86 Å, 2/3 at 3.75 Å and 1/3 at 6.49 Å", "energy_meV_per_magnetic_atom": 87}]}, "measured": ["The measured magnetic order is ferromagnetic, by magnetometry, on a single crystal (Zhigadlo, arXiv:1711.02548, 2017).", "The measured net moment is 3.4 μB per formula unit, extrapolated to 0 K, on a single crystal (quoted by White et al., arXiv:2408.07781, 2024).", "The measured ordered moment of its Mn atoms is 3.3 μB, at 4 K, by neutron diffraction (quoted by Saparov et al., arXiv:1205.3947, 2012).", "A real order can be non-collinear, or repeat over a longer distance than any of the few arrangements that are calculated.", "A measured moment includes the orbital part, which a calculation without spin–orbit coupling leaves out.", "An ordered moment that is measured by neutrons includes the orbital part, and in an antiferromagnet is lowered by zero-point fluctuations of the spins, while a calculated one is the spin within a sphere.", "Measured: ordered moment 3.4 μB (NiAs type, for Mn).", "Measured: ordered moment 0.23 μB (NiAs type, for As, induced, antiparallel to Mn moment, neutron diffraction).", "Measured: ordered moment 2.7 μB (NiAs type, powder, for Mn, 293 K, magnetic form factor extrapolated to zero scattering vector, neutron diffraction).", "Measured: ordered moment 0.23 μB (NiAs type, for As, antiparallel to Mn moment, ferromagnetic state, neutron diffraction).", "Measured: ordered moment 3.3 μB (for Mn, 4 K, neutron diffraction).", "Measured: ordered moment 0.23 μB (NiAs type, for As, magnitude only, polarized neutron diffraction).", "Measured: saturation magnetisation 1.09 T (extrapolated to 0 K).", "Measured: saturation magnetisation 0.842 T (298 K).", "Measured: saturation moment per atom 1.7 μB (NiAs type, extrapolated to 0 K, magnetization).", "Measured: saturation moment per atom 1.7 μB (NiAs type)."], "ground_state": {"method": "r²SCAN", "program": "dft", "energy_above_hull_meV_per_atom": 0}, "notes_on_the_results": {"notes": ["By their coarse meshes of k-points, the list's energies can be several meV off.", "This is the lowest state found from nine collinear starts. The list's distances and energies, per Mn, are from rougher runs with fewer k-points, on the structure relaxed from parallel spins. With the two compared states relaxed and with the full k-points, the best other state of short period lies 74 meV per Mn higher. An order that turns over less often, as with two layers up and two down, lies closer to parallel spins, at +58 meV per Mn with the full k-points, but isn't counted as the best other state. The list leaves out further states, from +92 up."]}}